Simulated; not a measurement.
{"formula": "Dy3NiSi2", "space_group": "Pnma", "property": "magnetic moments under pressure", "method": {"name": "r²SCAN, from cells of slightly less and more volume with the shape and atoms relaxed, at 0 K", "program": "our DFT code", "known_error": "In our tests of r²SCAN on three strongly magnetic metals, the net moment's fall with pressure was within 12% of the measured one in two of them, but three times too small in YFe₂, and in 29 crystals whose d ln m/d ln V was 1 or more, another meta-GGA found no magnetic order in half, and typically differed by a factor of two in the rest; none of those tests used our PAW files with 4f in the core."}, "notes": ["The remaining notes are on the crystal's structure and ground state.", "Dy is calculated as trivalent, with its 4f electrons held in the core, so their moment and levels are left out. Its PAW file is pslibrary's, regenerated with an added f projector that was set by agreement with VASP."], "caution": "The crystal's structure or ground state is in some doubt; see the notes after the results.", "structure": {"cell": {"a": 11.257, "b": 4.102, "c": 11.228}, "sites": [["Dy", "4c", 0.0595, 0.25, 0.1249], ["Dy", "4c", 0.2154, 0.25, 0.8032], ["Dy", "4c", 0.3822, 0.25, 0.0576], ["Ni", "4c", 0.1284, 0.25, 0.3651], ["Si", "4c", 0.3025, 0.25, 0.4934], ["Si", "4c", 0.4749, 0.25, 0.8136]], "relaxed_in": "r²SCAN", "starting_structure": "a calculated one from the Materials Project"}, "values": {"log_moment_slope_with_log_volume": -0.15, "hydrostatic_bulk_modulus_GPa": 83.7}, "ground_state": {"method": "r²SCAN", "program": "our DFT code", "energy_above_hull_meV_per_atom": 0, "magnetic_order_without_4f_moments": "ferromagnetic", "kind_of_order_is_decided_in_this_method": false}, "notes_on_the_results": {"notes": ["With 2% less and more volume (steps of 0.02 in ln V), and the shape and atoms relaxed, in the same magnetic order, the pressure changes by +1.74 and −1.61 GPa, which is a bulk modulus of 83.7 GPa. Each 1% of volume changes a by 0.28%, b by 0.25% and c by 0.47%.", "The integral of the spin density's size, which is 0.16 μB per atom, changes by +0.36% when squeezed and by −0.25% when stretched, so d ln m/d ln V is −0.15. The net moment changes by +0.004 and −0.003 μB per formula unit.", "The remaining notes are on the crystal's structure and ground state.", "The magnetic order is undecided, since a rougher run with opposed spins, which are slight within the atomic spheres, ended near or below parallel spins and wasn't followed up. DFT often gives a metal weak moments, outside its 4f shells, that the real one lacks, so this one's may not be real. In the real crystal, ordered 4f spins can induce such weak moments, and set their order."]}, "run_times": {"this_property": ["Our DFT code, r²SCAN relaxation in a fixed cell, 6 runs (24 atoms, 192 k-points, spin-polarised): from 64 s (2 steps) to 8.2 min (4 steps) on 16 vCPUs, summing to 22 min."]}}